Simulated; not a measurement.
{"formula": "CsKMoSe4", "space_group": "P2_1/m", "property": "refractive index and optical absorption", "method": {"name": "r²SCAN+rVV10 by independent particles, moved to HSE06's gap, without excitons, local fields, phonons or spin–orbit coupling", "program": "dft", "known_error": "In our tests on 54 crystals with direct gaps over 1.2 eV, it missed the refractive index measured below the gap by 3% on average, while Abbe numbers were about a quarter too high, and absorption near the edge was often only half the measured."}, "notes": ["The onsets share the error of HSE06's gap. In our tests on 150 semiconductors to which it gave 1 to 4 eV, HSE06 missed the measured gap by 0.3 eV on average, and was up to about 1 eV too narrow in ionic ones.", "Coordinates of k are in the reciprocal axes of the conventional cell.", "The remaining notes are on the crystal's structure and ground state.", "The gap in r²SCAN+rVV10 is typically 20 to 30% too narrow, by our tests."], "values": {"refractive_index_at_long_wavelengths": 2.51, "electronic_permittivity": 6.29, "refractive_index_at_589_nm": 3.38, "refractive_index_at_589_nm_by_polarisation": {"at 11° from c": 3.1, "at 28° from a": 3.46, "along b": 3.58}, "birefringence_at_long_wavelengths": 0.12, "birefringence_at_589_nm": 0.484, "abbe_number": null, "onset_of_direct_absorption_at_1_per_μm_eV": 1.85, "onset_above_band_gap_eV": 0.09, "onset_of_direct_absorption_at_10_per_μm_eV": 2.11, "direct_absorption_at_589_nm_per_μm": 10, "efficiency_of_an_ideal_solar_cell_0.5_μm_thick_by_direct_absorption_percent": 24.5}, "structure": {"cell": {"a": 6.678, "b": 7.214, "c": 10.099, "beta": 107.34}, "sites": [["Cs", "2e", 0.2542, 0.25, 0.392], ["K", "2e", 0.6903, 0.25, 0.9859], ["Mo", "2e", 0.1221, 0.25, 0.7828], ["Se", "2e", 0.1978, 0.25, 0.0234], ["Se", "2e", 0.7643, 0.25, 0.675], ["Se", "4f", 0.271, 0.5078, 0.7147]], "relaxed_in": "r²SCAN+rVV10", "starting_structure": "a calculated one from the Alexandria database"}, "ground_state": {"method": "r²SCAN+rVV10", "program": "dft", "energy_above_hull_meV_per_atom": 2, "magnetic_order": "none"}, "notes_on_the_results": {"notes": ["Every transition is moved up by 0.45 eV, which makes the least direct gap 1.82 eV, as in HSE06. The band gap in HSE06 is 1.76 eV, and without phonons nothing is absorbed between the two.", "The transition across r²SCAN+rVV10's least direct gap, at a point near k = (0.41, 0, −0.04), is weak: its Kane energy 2|p|²/m is 0.10 eV, as a mean over polarisations. The first transition at that point whose mean Kane energy is 1 eV or more lies 1.93 eV higher.", "Some polarisation reaches 1 per μm at 1.82 eV, and at 2.05 eV all of them do, a spread of 0.23 eV. The first polarisation lies along b and the last at 9° from c, 90° apart.", "Up to 9 eV, the mean ε₂, smoothed by 0.1 eV, has peaks of 7.2 at 2.4 eV, 8.2 at 3.8 eV, 5.0 at 4.8 eV and 4.5 at 5.5 eV.", "Light of 589 nm lies above the direct gap, so the index there is the real part of a complex one, which we haven't tested and which can change fast with the wavelength. The mean index doesn't rise from 656 nm to 486, where it is 3.19 and 2.70, so it has no Abbe number.", "Sunlight (AM1.5G) offers 20.9 mA/cm² above the band gap of 1.76 eV, of which a film 500 nm thick on a mirror, with no reflection at its front, absorbs 18.3 by direct transitions. With only the radiative loss of a perfect absorber with that gap, a film's efficiency would be 24.5%."]}, "run_times": {"this_property": ["HSE06 single point with band energies (14 atoms, 36 k-points, bands at 7 k-points): 53 s on 32 vCPUs (Intel Xeon).", "r²SCAN+rVV10 single point with independent-particle optics (14 atoms, 36 k-points, 186 bands, k·p interpolation between the k-points): 2.3 min on 4 vCPUs (Intel Xeon).", "r²SCAN+rVV10 single point with independent-particle optics (14 atoms, 36 k-points, 1 k-point for the optics, 34 empty bands): 1.9 min on 4 vCPUs (Intel Xeon).", "Together these used 45 vCPU-minutes."]}}